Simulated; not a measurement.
{"formula": "Mg2Pd5P", "space_group": "Pbam", "property": "Bader charges", "method": {"name": "r²SCAN, with Bader's analysis of the density", "program": "our DFT code", "known_error": "In our tests on over 100 crystals, our DFT code's and VASP's mean charges of an element differed by 0.01 e in the median, and by about 0.3 e at most, in perchlorates, where our DFT code's match a calculation with all the electrons."}, "notes": ["Sites are numbered by element in the order of the structure's list, and are given only where an element's atoms differ by 0.05 e or more.", "A Bader charge is not an oxidation state: in a salt it's usually smaller, and in an alloy it also counts how the atoms share the space.", "Our own script averages the atoms' charges, and gives any maximum of the density on a bond between two like atoms of a non-metal or metalloid to those atoms.", "Electrons between the atoms, as in an electride, count as an atom's unless the density has a maximum there."], "structure": {"cell": {"a": 5.476, "b": 10.475, "c": 4.095}, "sites": [["Mg", "4g", 0.1556, 0.1468, 0], ["Pd", "2b", 0, 0, 0.5], ["Pd", "4g", 0.178, 0.4026, 0], ["Pd", "4h", 0.0793, 0.7292, 0.5], ["P", "2d", 0, 0.5, 0.5]], "relaxed_in": "r²SCAN", "starting_structure": "a calculated one from the Alexandria database"}, "values": {"mean_charges_e": {"Mg": 1.61, "Pd": -0.61, "P": -0.17}, "charges_of_unlike_sites_e": {"Pd1": -0.62, "Pd2": -0.57, "Pd3": -0.64}, "mean_basin_volumes_Å3": {"Mg": 5.2, "Pd": 18.5, "P": 14.3}}, "ground_state": {"method": "r²SCAN", "program": "our DFT code", "energy_above_hull_meV_per_atom": 16, "magnetic_order": "none"}, "run_times": {"this_property": ["Our DFT code, r²SCAN single point with Bader charges (16 atoms, 378 k-points): 23 s on 16 vCPUs (AMD EPYC)."]}}